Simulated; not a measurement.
{"formula": "AgBiSe2", "space_group": "R-3m", "property": "point defect", "of": {"defect": "F on Se's site"}, "method": {"name": "r²SCAN supercell at one k-point, searched from several starting structures in PBEsol, corrected for its size, and set against HSE06's band edges", "program": "VASP 6.6.1, with our DFT code for the band edges and the permittivity, and pydefect 0.10.1 for the correction"}, "notes": ["Charges from +1 to −1 were calculated, in a supercell of 48 atoms whose images lie 10.9 Å apart. There, at one mean-value k-point, away from Γ, VASP relaxed eleven defect structures with PBEsol, and then, with r²SCAN, the best at each charge that the defect held. A relaxation stops, often at its first step in the second functional, once it is predicted to gain under 4 meV more in the first or 8 meV in the second, and that gain is counted. One that runs out of steps may have up to 50 meV left. The size correction (after Kumagai and Oba) uses a static permittivity of 41 to 105 by axis.", "F₂ is taken as no richer than at 1000 K and 1 bar, and all else is at 0 K.", "Only the nearest neighbours are listed, so longer bonds may be left out.", "The remaining notes are on the crystal's structure and ground state.", "A measured crystal that otherwise matches it is reported with a distortion to a lower symmetry, which the calculated one lacks.", "r²SCAN puts Cu's and Ag's filled d levels too high, so such a compound's gap is typically 0.6 to 1.1 eV too narrow, and can close.", "With spin–orbit coupling a gap in r²SCAN is usually too narrow, so it needn't be nearer the real one than the gap without."], "caution": "The crystal's structure or ground state is in some doubt; see the notes after the results.", "values": {"host_band_gap_eV": 0.72, "stable_charges": [1, 0], "transition_levels": [{"charges": "+1/0", "above_valence_band_eV": 0.72, "below_conduction_band_eV": 0.0, "kind": "shallow donor"}], "formation_energy_with_fermi_level_at_valence_band_top_eV": {"+1": 0.54, "0": 1.26, "-1": 2.13}, "formation_energy_with_fermi_level_in_mid_gap_eV": 0.9, "growth_for_these_energies": {"favours_the_defect": "most", "chemical_potentials_from_elements_at_0_K_eV": {"F": -3.33, "Se": -0.42}, "in_equilibrium_with": ["elemental Ag", "solid BiF₃ from the Materials Project", "solid Bi₂Se₃ from the Materials Project"]}}, "structure": {"cell": {"a": 4.171, "c": 19.801}, "sites": [["Ag", "3a", 0, 0, 0], ["Bi", "3b", 0, 0, 0.5], ["Se", "6c", 0, 0, 0.2538]], "relaxed_in": "r²SCAN", "starting_structure": "a measured one from the Crystallography Open Database"}, "ground_state": {"method": "r²SCAN", "program": "our DFT code", "energy_above_hull_meV_per_atom": 0, "magnetic_order": "none"}, "notes_on_the_results": {"notes": ["Aligned by the mean electrostatic potential, HSE06's valence-band top lies 0.24 eV below r²SCAN's, and its conduction-band bottom level with r²SCAN's, whose gap is 0.49 eV with the supercell's settings. These values leave out spin–orbit coupling, which narrows the ground state's gap by 0.28 eV. Unless it is said below, a deep level stays put while those edges move, so its depth changes by that edge's shift.", "The level (+1/0) is shallow: no deeper state of its electron was found by a search that began in PBEsol, and a hydrogen-like model with a calculated band mass of 0.19 free-electron masses binds it by under 0.01 eV. No negative state was found to be stable in the gap (though the crossing (+1/−1) lies only 0.07 eV inside the conduction band).", "At a charge of +1, it has 3 Bi at 2.51 to 2.57 Å, where Se had 3 Ag at 2.88 Å and 3 Bi at 2.96 Å (of which 3 Ag are now 3.51 to 3.60 Å away), and lies 0.9 Å off the site.", "At a charge of −1 it or the atoms near it can rearrange, but the best such structure that was found misses being stable by 0.14 eV where it comes nearest: it has 2 Bi at 2.30 to 2.80 Å and 1 Ag at 2.33 Å, where Se had 3 Ag at 2.88 Å and 3 Bi at 2.96 Å (of which 2 Ag are now 3.39 to 3.43 Å away and 1 Bi is now 3.68 Å away), and lies 1.0 Å off the site.", "At a charge of −1 the extra electrons spread widely from each of the search's usual starting structures that settled in PBEsol, whose conduction band lies too low. So four distorted starting structures were relaxed again at a k-point where that band lies 0.45 eV higher. The lowest structure that kept those electrons localised was relaxed in r²SCAN at the usual k-point, and kept them there too.", "The remaining notes are on the crystal's structure and ground state.", "The crystal's relaxation began in space group P-3m1 with 12 atoms in the primitive cell, and ended within 0.03 Å of the higher symmetry of space group R-3m.", "Learned potentials relaxed some other structures of this formula and put them higher, and DFT didn't calculate them, so one may still be lower."], "on_the_method": {"known_error": "Twenty donors' levels were 0.15 eV from measured ones on average, but the seven deeper than 0.1 eV were 0.4 off and the worst 1.4; formation energies were 0.5 eV off for Schottky and Frenkel pairs, nearly all in halides, and a like calculation of neutral oxygen vacancies was 0.8 eV off."}}, "run_times": {"this_property": ["Our DFT code, HSE06 single point with band energies (4 atoms, 196 k-points, bands at 7 k-points): 80 s on 16 vCPUs (AMD EPYC).", "Our DFT code, HSE06 single point (4 atoms, 196 k-points): 23 s on 16 vCPUs (AMD EPYC).", "Our DFT code, r²SCAN single point with band energies (4 atoms, 196 k-points, bands at 4 k-points): 7 s on 4 vCPUs (AMD EPYC).", "Our DFT code, r²SCAN DFPT Γ-point phonons, permittivity and Born charges with their ground state (4 atoms, 256 k-points, 1,372-point k-mesh for the density and further k-points of its own for the field's response): 53 s on 16 vCPUs (AMD EPYC).", "pydefect, finite-size charge corrections, 11 runs: 2 to 3 s each on 4 vCPUs, summing to 31 s.", "Its runs, timed or not, include those on the perfect crystal, and any on an element, but not those behind its hull of competing phases."]}}